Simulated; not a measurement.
{"title": "Be dissolved in Nb₂N", "series": ["Be in conducting nitrides, between the sites", "Be in conducting nitrides, on a metal's site", "Be in conducting nitrides, on a non-metal's site", "Guests in Nb₂N, between the sites", "Guests in Nb₂N, on the N site", "Guests in Nb₂N, on the Nb site"], "method": "Plane-wave PAW DFT in our DFT code, in a neutral periodic cell of the ideal crystal, of fixed size, at 0 K, with no zero-point energy or spin–orbit coupling. The learned potential PET-OMat-S 1.0 proposed starting structures, and gives none of the values. r²SCAN relaxed them with quicker settings: a 2×2×2 k-mesh, a smearing of 0.2 eV, coarser grids, larger cores for a host's late metals, and plane waves that fade out around 390 eV. r²SCAN's energies are single points at those structures, on a 6×6×6 mesh (interpolated from a coarser one) with that cutoff at 510 eV and a search for lower electronic and magnetic states, and are extrapolated from a smearing of 0.1 eV to none. PBEsol, RPBE and optB86b-vdW gave single points on the coarse mesh, with spin only where r²SCAN has moments and with those structures stretched to each one's own lattice, and take r²SCAN's correction for the mesh.", "definitions": "A solution energy is that of putting one guest atom in the crystal, and is positive where that costs energy. The guest comes from hexagonal close-packed Be. A removed host atom goes to a reservoir at either of two limits. Each is where the host meets that pure element (body-centred cubic Nb; N₂ gas) or, if that comes first, where the other element's vacancies cost nothing. Each method has its own limits, which are named as in r²SCAN. These are outer bounds, which ignore antisites, the host's other compounds and any that the guest would form. A relaxation volume is by how much the defect would swell the crystal at a fixed shape (which the bulk modulus also assumes), from the cell's pressure. The strain energy is roughly what that swelling would take off the solution energy, and hasn't been taken off. A route's highest saddle includes the making of any vacancy, and so is its activation energy in equilibrium, along its easiest direction. Routes and sites that aren't listed aren't compared, and may be lower.", "known_errors": "These solution energies haven't been checked against measurements. Interstitials' barriers in compounds haven't been checked against measurements. In compounds, activation energies were on average 51% off the measured ones, and 9 of 10 were too high. That misses our mark for the values. In tests, a final mesh 1.6 times as dense moved 9 solution energies by 0.03 eV on average (0.9% of their size, and 0.06 eV at most). Cells of twice the size moved 15 solution energies by 0.05 eV on average (1.4% of their size, and 0.19 eV at most). VASP in our DFT code's place moved 9 solution energies by 0.01 eV on average (0.3% of their size, and 0.03 eV at most).", "host": {"name": "Nb₂N", "structure": "ε-Fe₂N type, a hexagonal metal with half its octahedral holes filled", "space_group": "P-31m (162)", "r²SCAN lattice constants, Å": [5.304, 5.304, 4.977], "r²SCAN bulk modulus, GPa": 270, "supercell": "108 sites, at least 11.72 Å from their images", "formation energy, eV per atom": {"r²SCAN": -1.05, "PBEsol": -1.07, "RPBE": -0.81, "optB86b-vdW": -1.05}, "r²SCAN mean Bader charges, e": {"Nb": 0.89, "N": -1.78}, "r²SCAN chemical potentials, in eV from the pure elements'": {"Nb-rich": {"Nb": 0.0, "N": -3.15}, "N-rich": {"Nb": -1.58, "N": 0.0}}}, "sites": {"on the Nb site": {"solution energy, eV": {"against pure Nb": {"r²SCAN": 2.41, "PBEsol": 2.41, "RPBE": 2.19, "optB86b-vdW": 2.38}, "Nb-rich": {"r²SCAN": 2.41, "PBEsol": 2.41, "RPBE": 2.19, "optB86b-vdW": 2.38}, "N-rich": {"r²SCAN": 0.83, "PBEsol": 0.8, "RPBE": 0.97, "optB86b-vdW": 0.81}}, "agreement": "r²SCAN, PBEsol, RPBE and optB86b-vdW put its value against pure Nb from 2.19 to 2.41 eV, a spread of 9% of r²SCAN's value.", "in r²SCAN": {"guest's nearest atoms' distances, Å": {"N": [1.73]}, "guest's Bader charge, e": 1.1, "guest's Bader volume, Å³": 6.0, "guest's moment, μB": 0.0, "relaxation volume, Å³": -3.3, "those distances in the perfect crystal, Å": {"N": [2.16, 2.17, 2.17]}, "guest's distance from the site, Å": 0.47, "largest move of a host atom, Å": 0.06, "strain energy of the fixed cell, eV": 0.01, "atoms around the guest (x y z from it, Å)": "N -0.73 1.27 0.93; N 1.98 -0.29 -1.63; N -0.74 -1.86 -1.63; Nb -1.60 -0.30 2.11; Nb 1.06 1.23 2.11; Nb -2.48 1.24 -0.33; Nb 0.17 2.76 -0.33; Nb 1.04 -1.80 2.13; Nb -2.43 -1.80 -0.33; Nb 2.77 1.20 -0.33; Nb -1.56 -0.33 -2.82; Nb 1.06 1.19 -2.82; Nb 0.14 -3.30 -0.36; Nb 2.79 -1.77 -0.36; Nb 1.06 -1.83 -2.79"}}, "on the N site": {"solution energy, eV": {"against pure N": {"r²SCAN": 4.0, "PBEsol": 4.29, "RPBE": 3.33, "optB86b-vdW": 4.17}, "Nb-rich": {"r²SCAN": 0.84, "PBEsol": 1.08, "RPBE": 0.89, "optB86b-vdW": 1.02}, "N-rich": {"r²SCAN": 4.0, "PBEsol": 4.29, "RPBE": 3.33, "optB86b-vdW": 4.17}}, "agreement": "r²SCAN, PBEsol, RPBE and optB86b-vdW put its value against pure N from 3.33 to 4.29 eV, a spread of 24% of r²SCAN's value.", "in r²SCAN": {"guest's nearest atoms' distances, Å": {"Nb": [2.27, 2.27, 2.27, 2.27, 2.27, 2.27]}, "guest's Bader charge, e": 0.24, "guest's Bader volume, Å³": 6.2, "guest's moment, μB": 0.0, "relaxation volume, Å³": 6.3, "those distances in the perfect crystal, Å": {"Nb": [2.17, 2.17, 2.17, 2.17, 2.17, 2.17]}, "guest's distance from the site, Å": 0.0, "largest move of a host atom, Å": 0.13, "strain energy of the fixed cell, eV": 0.02, "atoms around the guest (x y z from it, Å)": "Nb -1.84 0.09 1.32; Nb 1.00 1.55 1.32; Nb 1.84 0.09 -1.32; Nb -1.00 1.55 -1.32; Nb -0.84 -1.64 -1.32; Nb 0.84 -1.64 1.32; N 2.69 1.55 0.00; N -2.69 1.55 0.00; N 0.00 -3.10 0.00", "each Wyckoff site's energy over the lowest, with the quicker settings, eV": [["1a", 0.6], ["2d", 0.0]]}}, "added, as an interstitial": {"solution energy, eV": {"r²SCAN": 1.98, "PBEsol": 2.04, "RPBE": 1.94, "optB86b-vdW": 1.96}, "agreement": "r²SCAN, PBEsol, RPBE and optB86b-vdW put it from 1.94 to 2.04 eV, a spread of 5% of r²SCAN's value.", "in r²SCAN": {"form": "The guest lies off the sites, 2.16 Å from the nearest.", "guest's nearest atoms' distances, Å": {"Nb": [2.25, 2.25, 2.25, 2.25, 2.25, 2.25], "N": [2.58, 2.58]}, "guest's Bader charge, e": 0.41, "guest's Bader volume, Å³": 5.4, "guest's moment, μB": 0.0, "relaxation volume, Å³": 7.8, "atoms around the guest (x y z from it, Å)": "Nb 0.96 -1.54 -1.32; Nb -0.96 -1.54 1.32; Nb 1.82 -0.06 1.32; Nb -1.82 -0.06 -1.32; Nb 0.85 1.61 -1.32; Nb -0.86 1.61 1.32; N 0.00 0.00 -2.58; N 0.00 0.00 2.58; N 2.66 -1.54 0.00; N -2.67 -1.54 0.00; N 0.00 3.08 0.00", "strain energy of the fixed cell, eV": 0.04}}}, "compared": {"Nb-rich": {"lowest of these sites": {"r²SCAN": "N site", "PBEsol": "N site", "RPBE": "N site", "optB86b-vdW": "N site"}, "each route's highest saddle over the guest on its lowest site, eV": {"as an interstitial": {"r²SCAN": 3.25, "PBEsol": 3.01, "RPBE": 3.07, "optB86b-vdW": 2.92}, "by Nb vacancies": {"r²SCAN": 6.83, "PBEsol": 6.84, "RPBE": 6.17, "optB86b-vdW": 6.67}}, "lowest of these routes": {"r²SCAN": "as an interstitial", "PBEsol": "as an interstitial", "RPBE": "as an interstitial", "optB86b-vdW": "as an interstitial"}}, "N-rich": {"lowest of these sites": {"r²SCAN": "Nb site", "PBEsol": "Nb site", "RPBE": "Nb site", "optB86b-vdW": "Nb site"}, "each route's highest saddle over the guest on its lowest site, eV": {"as an interstitial": {"r²SCAN": 3.26, "PBEsol": 3.29, "RPBE": 2.99, "optB86b-vdW": 3.14}, "by Nb vacancies": {"r²SCAN": 3.68, "PBEsol": 3.9, "RPBE": 3.65, "optB86b-vdW": 3.73}}, "lowest of these routes": {"r²SCAN": "as an interstitial", "PBEsol": "as an interstitial", "RPBE": "as an interstitial", "optB86b-vdW": "as an interstitial"}}}, "run_times": ["r²SCAN relaxation of the perfect supercell, in our DFT code (108 atoms): 61 s on 16 vCPUs (AMD EPYC).", "r²SCAN single points at the full cutoff, on the fine mesh with a search for lower electronic states, and on the coarse mesh, in our DFT code (108 atoms): 679 s on 16 vCPUs (AMD EPYC).", "single points in PBEsol, RPBE, optB86b-vdW, in our DFT code (108 atoms): 146 s on 8 vCPUs (AMD EPYC).", "relaxations of a reference crystal or molecule in each functional, in our DFT code, 8 runs (1 to 9 atoms): 6 to 87 s each on 8 vCPUs (AMD EPYC).", "a search for single sites' forms with the learned potential PET-OMat-S 1.0, which only proposes structures, 2 runs (108 atoms): 102 to 109 s each on 4 vCPUs (AMD EPYC).", "r²SCAN relaxations of one site, in our DFT code, 2 runs (108 atoms): 111 to 205 s each on 8 vCPUs (AMD EPYC 9755).", "r²SCAN single points at the full cutoff, on the fine mesh with a search for lower electronic states, and on the coarse mesh, in our DFT code, 6 runs (108 to 109 atoms): 32 to 44 s each on one H100.", "single points in PBEsol, RPBE, optB86b-vdW, in our DFT code, 3 runs (108 to 109 atoms): 10 to 23 s each on one H100.", "a search for forms and paths with the learned potential PET-OMat-S 1.0, which only proposes structures, 2 runs (109 atoms): 572 to 1,054 s each on 8 vCPUs (AMD EPYC, Intel Xeon).", "a stretch of the search for the lowest path, which is many r²SCAN relaxations and elastic bands, in our DFT code (109 atoms): 158 s on one H100."]}